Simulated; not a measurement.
{"formula": "EuBi2O4I", "space_group": "P4/mmm", "property": "orbital make-up of the electronic states", "method": {"name": "r²SCAN, with Löwdin's projections of the states", "program": "our DFT code", "known_error": "In our tests on 61 crystals, our DFT code and VASP agreed within 0.05 eV on a centre and 1 point on a share nine times in ten, but another choice of orbitals often changes a share by 10 to 60% of itself, and typically moves a centre by 0.1 eV, or by 0.3 for an early metal's d and 0.7 for a metal's p."}, "notes": ["Our DFT code projects the states on free atoms' orbitals, made orthogonal by Löwdin's method, and our own script averages over energy, so counts and shares are approximate.", "A shell's centre is the mean energy of the middle 80% of its filled states, over all its element's atoms, and its marks are the means around their 10% and 90% points. Its count includes its share of the bonds, so a formally empty shell has one too.", "What a shell has below the lowest energy that is counted, as in the 2s bands of N, O and F, is left out, so its count can be short.", "Energies are from the valence-band top, and states are counted down to −12 eV, or −17 for Bi 6s. A shell may have gaps between its marks, so its centre is a mean and needn't be a level. Weight in a distant band can pull a mark far out, and the centre too.", "The shares of the highest filled and the lowest empty state are means over any states that are degenerate with them. Those within 0.3 eV can differ, since a flatter band nearby can outweigh that state.", "The rest of the states lies in shells that aren't named, such as most elements' outer s, or in no orbital, as between the atoms. Most metals' empty p shells aren't projected on, so their neighbours' counts and shares take in part of that weight.", "The d shell of Eu is wide enough to take in part of the neighbours' states, so its weight in the filled states can be too high.", "These states are calculated without spin–orbit coupling, which would split Bi 6p, Eu 4f and I 5p.", "The remaining notes are on the crystal's structure and ground state.", "r²SCAN puts Eu's filled 4f levels too high, which narrows the gap of a compound of divalent Eu or closes it, and its volume can be 5% too small. It also binds trivalent Eu too weakly, by about 0.6 eV for each Eu atom beyond its usual error, in our test against measurement.", "Beside the open 4f shell of trivalent Ce, Eu or Yb, the gap in r²SCAN usually opens at the 4f levels, and was 4 to 8 times too narrow in our tests on five oxides.", "With spin–orbit coupling a gap in r²SCAN is usually too narrow, so it needn't be nearer the real one than the gap without.", "r²SCAN can choose the wrong magnetic order, or give one to a crystal that really has none."], "caution": "The crystal's structure or ground state is in some doubt; see the notes after the results.", "values": {"filled_shells": {"Eu 5d": {"electrons_per_atom": 1.1, "centre_eV": -3.24, "lower_mark_eV": -5.9, "upper_mark_eV": -1.5}, "Eu 4f": {"electrons_per_atom": 6.2, "centre_eV": -1.04, "lower_mark_eV": -1.7, "upper_mark_eV": -0.4}, "Bi 6s": {"electrons_per_atom": 1.7, "centre_eV": -8.63, "lower_mark_eV": -10.4, "upper_mark_eV": -1.5}, "Bi 6p": {"electrons_per_atom": 1.5, "centre_eV": -3.66, "lower_mark_eV": -5.0, "upper_mark_eV": -1.6}, "O 2p": {"electrons_per_atom": 4.9, "centre_eV": -2.59, "lower_mark_eV": -4.9, "upper_mark_eV": -1.1}, "I 5p": {"electrons_per_atom": 5.5, "centre_eV": -1.42, "lower_mark_eV": -3.4, "upper_mark_eV": -0.3}}, "shares_within_0.3_eV_of_the_valence_band_top_percent": {"I 5p": 38, "Eu 4f": 28, "O 2p": 26, "Bi 6s": 5, "Bi 6p": 1, "the rest": 1}, "shares_within_0.3_eV_of_the_conduction_band_bottom_percent": {"Eu 4f": 82, "O 2p": 14, "Bi 6p": 1, "I 5p": 1, "the rest": 2}, "shares_of_the_highest_filled_state_percent": {"I 5p": 97, "O 2p": 1, "Eu 4f": 1, "the rest": 1}, "shares_of_the_lowest_empty_state_percent": {"Eu 4f": 87, "O 2p": 9, "Bi 6p": 1, "the rest": 2}}, "structure": {"cell": {"a": 3.944, "c": 9.708}, "sites": [["Eu", "1a", 0, 0, 0], ["Bi", "2h", 0.5, 0.5, 0.2568], ["O", "4i", 0, 0.5, 0.1462], ["I", "1b", 0, 0, 0.5]], "relaxed_in": "r²SCAN", "starting_structure": "a measured one from the Crystallography Open Database"}, "ground_state": {"method": "r²SCAN", "program": "our DFT code", "energy_above_hull_meV_per_atom": 0, "magnetic_order": "antiferromagnetic"}, "notes_on_the_results": {"notes": ["The remaining notes are on the crystal's structure and ground state.", "Its Eu has a moment of about 6 μB, which marks it as trivalent, or nearly so. The real trivalent ion has no moment in its ground state, since its orbital moment, which is left out here, cancels its spin. r²SCAN also puts its one empty majority-spin 4f level at or just above the Fermi level, which closes any real gap or makes it far too narrow."]}, "run_times": {"this_property": ["Our DFT code, r²SCAN single point with density of states (16 atoms, 96 k-points, 588-point k-mesh for the density of states, spin-polarised): 45 s on 16 vCPUs (AMD EPYC)."]}}